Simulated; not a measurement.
{"formula": "SrBiO3", "space_group": "C2/c", "property": "point defect", "of": {"defect": "F on O's site", "site": ["O", "8f", 0.0786, 0.2313, 0.0647]}, "method": {"name": "HSE06 supercell at one k-point, with the atoms held where r²SCAN left them after a search in PBEsol, and corrected for its size", "program": "VASP 6.6.1, with our DFT code for the band gap and the permittivities, and pydefect 0.10.1 for the correction"}, "notes": ["Only the nearest neighbours are listed, so longer bonds may be left out."], "caution": "Some of these results are doubtful; see the notes after them.", "values": {"host_band_gap_eV": 1.38, "stable_charges": null, "transition_levels": [{"charges": "+1/-1", "above_valence_band_eV": null, "below_conduction_band_eV": null}]}, "structure": {"cell": {"a": 10.582, "b": 6.047, "c": 10.328, "beta": 109.21}, "sites": [["Sr", "8f", 0.1371, 0.2038, 0.6311], ["Bi", "4c", 0.25, 0.25, 0], ["Bi", "4e", 0, 0.276, 0.25], ["O", "8f", 0.0786, 0.2313, 0.0647], ["O", "8f", 0.1523, 0.4587, 0.8309], ["O", "8f", 0.1759, 0.027, 0.3736]], "relaxed_in": "r²SCAN", "starting_structure": "a calculated one from the Alexandria database"}, "ground_state": {"method": "r²SCAN", "program": "our DFT code", "energy_above_hull_meV_per_atom": 14, "magnetic_order": "none"}, "notes_on_the_results": {"notes": ["Charges from +1 to −1 were calculated, in a supercell of 60 atoms whose images lie 10.3 Å apart. There, at one mean-value k-point, away from Γ, VASP relaxed 13 defect structures with PBEsol, and then, with r²SCAN, the best at each charge that the defect held. A relaxation stops, often at its first step in the second functional, once it is predicted to gain under 4 meV more in the first or 8 meV in the second, and that gain is counted. One that runs out of steps may have up to 50 meV left. The size correction (after Kumagai and Oba) uses a static permittivity of 23 to 31 by axis. Of three sites it is on the one that is lowest at a charge of +1, by 0.10 and 0.17 eV in PBEsol. Its other charges were started only there, and on another site its levels may differ.", "VASP then ran HSE06 on two of the defect's structures and on the perfect cell, with the atoms held. Those are the states that were stable in r²SCAN or might become so, and the hybrid hasn't tested any other charge. The valence-band top is the perfect cell's highest level, moved by r²SCAN's step from its k-point to the true top, and the gap of 1.4 eV is HSE06's by our DFT code. These values leave out spin–orbit coupling, which narrows the ground state's gap by 0.07 eV.", "As the Fermi level rises through the gap, the defect's charge seems to go from +1 to −1. (+1/−1) isn't settled: at a charge of 0, not every starting structure settled in the search for a distortion that traps its electron. Whatever that state's energy, the charges +1 and −1 cross 1.00 eV above the valence-band top and 0.39 eV below the conduction-band bottom, so the donor level is at least that deep. The charge of −1 may not be stable at all, since the state at a charge of 0 may lie lower.", "Counting from the valence-band top, the study from r²SCAN's energies, in the same gap, has (+1/−1) unsettled at 1.10 eV.", "At a charge of +1, it has 2 Bi at 2.31 to 2.54 Å and 1 Sr at 2.47 Å, where O had 2 Bi at 2.13 to 2.34 Å and 1 Sr at 2.51 Å. At a charge of −1, it has 2 Sr at 2.39 to 2.64 Å and 2 Bi at 2.42 to 2.50 Å, where O had 2 Bi at 2.13 to 2.34 Å and 2 Sr at 2.51 to 2.74 Å, and lies 0.4 Å off the site.", "Not every starting structure settled in the search for a distortion that traps an electron at a charge of +1, so a lower state at a charge of 0 may have been missed.", "The remaining notes are on the crystal's structure and ground state.", "The crystal lies 14 meV per atom above another structure of this formula, a measured one (COD 1008815) in space group P2_1/c.", "At its size, the gap in r²SCAN is typically 20 to 40% too narrow, by our tests, and can be under half the real one."], "on_the_method": {"known_error": "Twenty donors' levels were 0.13 eV from measured ones on average, but the eight deeper than 0.1 eV were 0.3 off and the worst 1.2."}}, "run_times": {"this_property": ["Our DFT code, r²SCAN single point (20 atoms, 32 k-points): 10 s on 4 vCPUs (AMD EPYC).", "Our DFT code, HSE06 single point with band energies (20 atoms, 64 k-points, bands at 2 k-points): 3.6 min on 16 vCPUs (Intel Xeon).", "Our DFT code, r²SCAN single point with band energies (20 atoms, 64 k-points, bands at 4 k-points): 13 s on 4 vCPUs (AMD EPYC).", "Our DFT code, r²SCAN DFPT Γ-point phonons, permittivity and Born charges with their ground state (20 atoms, 72 k-points, further k-points of its own for the field's response): 2.0 min on 16 vCPUs (AMD EPYC).", "pydefect, finite-size charge corrections, 14 runs: 2 to 3 s each on 4 vCPUs, summing to 30 s.", "Its runs, timed or not, include those on the perfect crystal, and the semilocal search for the defect's structures."]}}